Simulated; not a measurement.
{"formula": "TiPt2Cu", "space_group": "I4/mmm", "property": "electric field gradients and quadrupole couplings", "method": {"name": "r²SCAN", "program": "dft", "known_error": "These runs use's own PAW data, which differ from the ground state's."}, "notes": ["The gradients are for atoms at rest. Vzz is the tensor's principal value of largest size. A coupling is the size of eQVzz/h, for the isotope's tabulated quadrupole moment Q (Stone, IAEA, INDC(NDS)-0833, 2021).", "Spin–orbit coupling is left out, which can move the gradients at and beside Pt. In our tests it moved some heavy elements' by next to nothing, and Bi's in Bi₂Se₃ by over half.", "We haven't compared a gradient at Pt with measurement, so the known error doesn't cover it."], "caution": "Some of these results are doubtful; see the notes after them.", "values": {"sites": {"Ti": {"Vzz_1e21_V_per_m2": -1.35, "asymmetry": 0.0, "isotope": "49Ti", "quadrupole_coupling_size_MHz": 8.07, "highest_NQR_line_MHz": 1.73}, "Pt": {"Vzz_1e21_V_per_m2": 7.54, "asymmetry": 0.0, "Vzz_axis": "along c"}, "Cu": {"Vzz_1e21_V_per_m2": -3.12, "asymmetry": 0.0, "isotope": "63Cu", "quadrupole_coupling_size_MHz": 16.6, "highest_NQR_line_MHz": 8.3}}}, "structure": {"cell": {"a": 3.921, "c": 7.404}, "sites": [["Ti", "2a", 0, 0, 0], ["Pt", "4d", 0, 0.5, 0.25], ["Cu", "2b", 0, 0, 0.5]], "relaxed_in": "r²SCAN", "starting_structure": "a calculated one from the Alexandria database"}, "ground_state": {"method": "r²SCAN", "program": "dft", "energy_above_hull_meV_per_atom": 0, "magnetic_order": "none"}, "notes_on_the_results": {"notes": ["By Löwdin's projections in the DFT code, Pt's d orbitals hold 8.99 electrons, and dxy + dx²−y² − (dxz + dyz)/2 − dz² is −0.04, with z along the axis of Vzz. These counts move charge from anions to cations, so they compare only between sites with like neighbours, and to about 0.03 electron. A positive imbalance makes Vzz more positive, but uneven p orbitals, which aren't counted, often outweigh it.", "The gradient at Pt is what is left of large parts that cancel.", "At Ti and Cu, a coarser mesh of k-points may change the gradient by up to a quarter, or by 0.04 × 10²¹ V/m² where it is small.", "The remaining notes are on the crystal's structure and ground state.", "Learned potentials relaxed some other structures of this formula and put them higher, and DFT didn't calculate them, so one may still be lower."]}, "run_times": {"this_property": ["r²SCAN single point with electric field gradients (4 atoms, 18,000 k-points): 95 s on 4 vCPUs (Intel Xeon).", "r²SCAN single point with electric field gradients on a coarser k-mesh as a check (4 atoms, 6,912 k-points): 69 s on 4 vCPUs (Intel Xeon).", "r²SCAN single point (4 atoms, 3,888 k-points): 25 s on 4 vCPUs (AMD EPYC).", "Together these used 13 vCPU-minutes."]}}